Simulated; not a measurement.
{"material": "amorphous Ta₀.₉Nb₀.₁O₂.₅ on Si", "family": "amorphous insulators on silicon, germanium and other cubic channels", "design": {"channel": "Si", "host": "Ta", "guest": "Nb", "share": 0.1, "nitrogen": 0}, "what": "one cell of amorphous Ta₀.₉Nb₀.₁O₂.₅", "formula": "Nb3Ta25O70", "method": "Quenched from the melt with the learned potential PET-MAD, which also gave the vibrations, and relaxed with its cell in r²SCAN (our DFT code). The gap with vibrations is from one snapshot, so its difference from the gap at rest is noisy. A gap is at Γ. It passes over one filled level for every 20 anions, and up to as many empty ones that are spread over fewer than ten atoms. The optical permittivity is from r²SCAN in VASP.", "check_against_measurements": {"summary": "This method failed its check, against internal photoemission from one group on 12 channels and photoemission from seven groups on silicon. Between channels, a change in the insulator's conduction edge over the channel's valence edge was 0.68 eV off (root mean square), where 0.5 was allowed and predicting no change gives 0.70. A change of insulator was 0.69 eV off for electrons, against 0.64, and 0.87 for holes, against 0.92. Without silica, both were about twice as far off as predicting no change. Against internal photoemission, the conduction edges of insulators other than silica lay 0.5 eV too low on silicon, on average, and 0.5 eV too high on germanium. Barriers for holes were 0.7 eV too high on average, and Al₂O₃'s and HfO₂'s on silicon 0.9 to 2.3 eV too high. Nine of the alloy channels weren't compared, SiGe among them. The channel's gap, which the barrier for electrons subtracts, is unchecked, as are the density, the permittivity and the bonds.", "properties": {}}, "caveats": ["By our own rule, a cell is partly crystallised if its cations' strongest Bragg peak is over half a perfect crystal's. Glassy ones have 0.15 to 0.4 of it, and some lie between.", "The hybrid's gaps of these glasses can miss those of real films by about 2 eV either way. Silica's is 9.9 eV against a measured 8.9 (Afanas'ev and Stesmans, 2000)."], "quench_ps": 14.4, "partly_crystallised": false, "density_g_cm3": 6.359, "optical_permittivity_zz": 3.958, "gap_ev": {"r2scan": 3.932, "hse06": 4.991, "dielectric_dependent_pbe0": 5.782, "dielectric_dependent_pbe0_with_vibrations": 5.44}, "cations": {"Nb": {"anions_around": 5.667, "median_bond_angstrom": 1.934}, "Ta": {"anions_around": 5.36, "median_bond_angstrom": 1.928}}, "largest_force_left_ev_angstrom": 0.063, "structure_from_learned_potential": {"lattice_angstrom": [[11.541, 0.0, 0.0], [0.0, 11.541, 0.0], [0.0, 0.0, 11.541]], "sites_fractional": [["O", 0.6453, 0.6124, 0.0808], ["O", 0.8521, 0.8526, 0.4802], ["O", 0.5089, 0.1736, 0.2497], ["O", 0.8428, 0.5383, 0.4413], ["Ta", 0.9534, 0.5201, 0.3202], ["O", 0.6558, 0.6421, 0.6027], ["O", 0.9162, 0.1811, 0.1397], ["Ta", 0.5036, 0.2381, 0.0967], ["Ta", 0.2353, 0.435, 0.4772], ["O", 0.9742, 0.9357, 0.2511], ["O", 0.2533, 0.2909, 0.3829], ["Ta", 0.1881, 0.9864, 0.6067], ["O", 0.79, 0.7551, 0.2457], ["O", 0.6328, 0.3417, 0.1346], ["O", 0.9236, 0.4185, 0.6429], ["Nb", 0.8919, 0.373, 0.8388], ["O", 0.0614, 0.8813, 0.5785], ["O", 0.87, 0.0027, 0.6615], ["Ta", 0.9065, 0.8136, 0.3388], ["O", 0.564, 0.7346, 0.3019], ["O", 0.5122, 0.241, 0.9247], ["O", 0.5243, 0.5405, 0.4156], ["Ta", 0.7034, 0.0091, 0.9759], ["O", 0.1726, 0.5165, 0.0398], ["Ta", 0.4068, 0.9534, 0.0496], ["Ta", 0.0199, 0.588, 0.0079], ["O", 0.9938, 0.8404, 0.7995], ["O", 0.2928, 0.876, 0.9686], ["Ta", 0.7031, 0.5796, 0.9224], ["O", 0.672, 0.1407, 0.067], ["O", 0.7063, 0.846, 0.0339], ["O", 0.383, 0.4309, 0.5407], ["O", 0.2103, 0.5887, 0.5641], ["Nb", 0.4892, 0.065, 0.5912], ["Ta", 0.816, 0.5348, 0.6043], ["Ta", 0.919, 0.8424, 0.6542], ["O", 0.8426, 0.3426, 0.9911], ["O", 0.1891, 0.9617, 0.7709], ["Ta", 0.1551, 0.1648, 0.3581], ["O", 0.3566, 0.9596, 0.2177], ["O", 0.0777, 0.453, 0.3838], ["O", 0.7504, 0.8241, 0.7143], ["Ta", 0.286, 0.6977, 0.6542], ["Ta", 0.532, 0.5076, 0.5791], ["Ta", 0.9932, 0.0374, 0.1206], ["O", 0.9994, 0.6862, 0.3552], ["O", 0.6178, 0.9647, 0.2859], ["O", 0.8991, 0.6755, 0.631], ["O", 0.5086, 0.1813, 0.4755], ["O", 0.0926, 0.1197, 0.6329], ["O", 0.5035, 0.412, 0.7174], ["O", 0.8504, 0.2163, 0.5791], ["O", 0.2859, 0.8406, 0.5868], ["O", 0.6327, 0.435, 0.9139], ["O", 0.7332, 0.0528, 0.8268], ["Ta", 0.1382, 0.8623, 0.8896], ["Ta", 0.4626, 0.8823, 0.3104], ["O", 0.088, 0.98, 0.0001], ["O", 0.6763, 0.4332, 0.5742], ["Ta", 0.334, 0.5006, 0.0481], ["O", 0.3875, 0.5278, 0.9105], ["O", 0.0782, 0.7344, 0.9896], ["O", 0.4129, 0.6041, 0.1519], ["O", 0.9844, 0.2554, 0.7803], ["O", 0.8535, 0.6189, 0.9762], ["O", 0.4678, 0.9669, 0.448], ["O", 0.3933, 0.1141, 0.0585], ["O", 0.3381, 0.0763, 0.6314], ["O", 0.2148, 0.7274, 0.7936], ["O", 0.2029, 0.0359, 0.4405], ["O", 0.8609, 0.9949, 0.0356], ["O", 0.293, 0.5269, 0.3438], ["O", 0.0256, 0.215, 0.4353], ["O", 0.5002, 0.8339, 0.1302], ["O", 0.5281, 0.9062, 0.6665], ["O", 0.3871, 0.3538, 0.1016], ["Ta", 0.7557, 0.117, 0.6639], ["Ta", 0.7875, 0.2851, 0.1557], ["O", 0.1422, 0.3561, 0.5895], ["O", 0.1221, 0.1203, 0.2064], ["O", 0.736, 0.1979, 0.299], ["O", 0.6782, 0.0591, 0.5281], ["Ta", 0.5895, 0.3104, 0.8055], ["O", 0.8591, 0.3998, 0.2447], ["Ta", 0.0111, 0.258, 0.6083], ["Ta", 0.6503, 0.7548, 0.1522], ["O", 0.008, 0.4808, 0.8792], ["Nb", 0.6069, 0.7687, 0.7017], ["O", 0.358, 0.7592, 0.364], ["O", 0.5392, 0.9698, 0.9533], ["O", 0.7503, 0.2762, 0.7734], ["O", 0.7883, 0.5168, 0.7837], ["Ta", 0.6146, 0.1127, 0.3615], ["O", 0.6083, 0.6916, 0.8491], ["O", 0.9846, 0.5691, 0.1642], ["O", 0.577, 0.1643, 0.701], ["Ta", 0.4213, 0.6182, 0.3149], ["O", 0.4471, 0.6514, 0.6534]]}, "structure_after_r2scan": {"lattice_angstrom": [[11.66, -0.023, -0.135], [-0.023, 11.555, -0.218], [-0.135, -0.218, 11.484]], "sites_fractional": [["O", 0.6477, 0.614, 0.0812], ["O", 0.8498, 0.8598, 0.4829], ["O", 0.5148, 0.1858, 0.2481], ["O", 0.844, 0.5344, 0.4407], ["Ta", 0.9557, 0.5237, 0.3224], ["O", 0.6576, 0.6422, 0.6072], ["O", 0.9125, 0.174, 0.1395], ["Ta", 0.5054, 0.241, 0.0932], ["Ta", 0.2355, 0.4343, 0.4757], ["O", 0.967, 0.9316, 0.2471], ["O", 0.2515, 0.2867, 0.3843], ["Ta", 0.1861, 0.9875, 0.6104], ["O", 0.7854, 0.7504, 0.2578], ["O", 0.6379, 0.3417, 0.1303], ["O", 0.9245, 0.4186, 0.6393], ["Nb", 0.8899, 0.3739, 0.8422], ["O", 0.0579, 0.8849, 0.5807], ["O", 0.8692, 0.0044, 0.6706], ["Ta", 0.9066, 0.8151, 0.3433], ["O", 0.5577, 0.7369, 0.3051], ["O", 0.5164, 0.2482, 0.9213], ["O", 0.5212, 0.5456, 0.4168], ["Ta", 0.7026, 0.0053, 0.9724], ["O", 0.1702, 0.5163, 0.0472], ["Ta", 0.412, 0.9492, 0.0463], ["Ta", 0.0224, 0.5915, 0.0129], ["O", 0.9953, 0.8388, 0.7989], ["O", 0.2945, 0.8743, 0.9666], ["Ta", 0.7082, 0.5854, 0.9227], ["O", 0.6728, 0.1356, 0.0663], ["O", 0.706, 0.8488, 0.0489], ["O", 0.3835, 0.4339, 0.5402], ["O", 0.2097, 0.59, 0.5588], ["Nb", 0.4871, 0.0601, 0.5903], ["Ta", 0.8162, 0.5331, 0.604], ["Ta", 0.916, 0.8451, 0.654], ["O", 0.8463, 0.3392, 0.9928], ["O", 0.1868, 0.9627, 0.7744], ["Ta", 0.1534, 0.1596, 0.3612], ["O", 0.3592, 0.9655, 0.2129], ["O", 0.0804, 0.4555, 0.3816], ["O", 0.7523, 0.8259, 0.7201], ["Ta", 0.2878, 0.6985, 0.6527], ["Ta", 0.5328, 0.5107, 0.5785], ["Ta", 0.9894, 0.0308, 0.1192], ["O", 0.9982, 0.6895, 0.3666], ["O", 0.6088, 0.97, 0.2895], ["O", 0.8948, 0.6775, 0.6294], ["O", 0.5027, 0.172, 0.4723], ["O", 0.0984, 0.1252, 0.6365], ["O", 0.5086, 0.4177, 0.7166], ["O", 0.855, 0.2105, 0.5806], ["O", 0.2817, 0.8395, 0.5881], ["O", 0.6426, 0.4379, 0.9133], ["O", 0.7248, 0.0567, 0.8256], ["Ta", 0.1388, 0.8603, 0.8881], ["Ta", 0.455, 0.8804, 0.309], ["O", 0.0885, 0.9769, 0.0013], ["O", 0.6754, 0.4347, 0.5685], ["Ta", 0.3292, 0.4935, 0.0444], ["O", 0.3756, 0.5162, 0.905], ["O", 0.0831, 0.735, 0.9904], ["O", 0.4148, 0.5973, 0.1472], ["O", 0.9845, 0.2601, 0.7813], ["O", 0.8561, 0.6253, 0.9793], ["O", 0.4567, 0.9529, 0.455], ["O", 0.4057, 0.1105, 0.0504], ["O", 0.3407, 0.0722, 0.6374], ["O", 0.2162, 0.7279, 0.7912], ["O", 0.1996, 0.0325, 0.4435], ["O", 0.8619, 0.9884, 0.0225], ["O", 0.2963, 0.5191, 0.3402], ["O", 0.0253, 0.2116, 0.4364], ["O", 0.4978, 0.8299, 0.1298], ["O", 0.5352, 0.9094, 0.6673], ["O", 0.3851, 0.3494, 0.0981], ["Ta", 0.7561, 0.119, 0.6638], ["Ta", 0.7895, 0.2827, 0.1558], ["O", 0.1435, 0.3589, 0.5881], ["O", 0.1177, 0.1142, 0.208], ["O", 0.738, 0.2036, 0.2998], ["O", 0.6788, 0.0621, 0.5238], ["Ta", 0.5912, 0.3138, 0.8025], ["O", 0.8656, 0.4004, 0.2402], ["Ta", 0.0132, 0.261, 0.6093], ["Ta", 0.6484, 0.7556, 0.1587], ["O", 0.0064, 0.484, 0.8822], ["Nb", 0.6092, 0.7716, 0.7055], ["O", 0.3474, 0.7575, 0.3477], ["O", 0.5421, 0.9552, 0.9481], ["O", 0.7512, 0.2785, 0.7695], ["O", 0.791, 0.518, 0.7831], ["Ta", 0.6164, 0.12, 0.3596], ["O", 0.6126, 0.6957, 0.8514], ["O", 0.9831, 0.5773, 0.1685], ["O", 0.5782, 0.168, 0.6963], ["Ta", 0.4176, 0.6158, 0.3111], ["O", 0.4496, 0.657, 0.653]]}, "run_times": ["r²SCAN and HSE06 on the channel's crystal in our DFT code (8 atoms): 26 s on 16 vCPUs (Intel Xeon).", "melt, quench and vibrations of the glass with PET-MAD, 6 runs (98 atoms): 965 to 2,458 s each on 4 vCPUs (AMD EPYC, Intel Xeon).", "r²SCAN relaxation of the glass in our DFT code, 6 runs (98 atoms): 195 to 579 s each on 16 vCPUs (AMD EPYC, Intel Xeon).", "levels of the glass in our DFT code, once with HSE06 and twice with dielectric-dependent PBE0, 6 runs (98 atoms): 255 to 442 s each on 16 vCPUs (AMD EPYC, Intel Xeon).", "melt and quench of the insulator on the channel with PET-MAD, 10 runs (209 atoms): 498 to 1,234 s each on 16 vCPUs (AMD EPYC, Intel Xeon).", "r²SCAN relaxation of the stack in our DFT code, 10 runs (209 atoms): 103 to 604 s each on 16 vCPUs (AMD EPYC, Intel Xeon)."]}